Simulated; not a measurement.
{"formula": "HfZrNbAu", "space_group": "P4mm", "property": "orbital make-up of the electronic states", "method": {"name": "r²SCAN, with Löwdin's projections of the states", "program": "our DFT code", "known_error": "In our tests on 61 crystals, our DFT code and VASP agreed within 0.05 eV on a centre and 1 point on a share nine times in ten, but another choice of orbitals often changes a share by 10 to 60% of itself, and typically moves a centre by 0.1 eV, or by 0.3 for an early metal's d and 0.7 for a metal's p."}, "notes": ["Our DFT code projects the states on free atoms' orbitals, made orthogonal by Löwdin's method, and our own script averages over energy, so counts and shares are approximate.", "A shell's centre is the mean energy of the middle 80% of its filled states, over all its element's atoms, and its marks are the means around their 10% and 90% points. Its count includes its share of the bonds, so a formally empty shell has one too.", "Energies are from the Fermi level, and states are counted down to −12 eV, or −17 for Hf 5d, Zr 4d and Nb 4d. A shell may have gaps between its marks, so its centre is a mean and needn't be a level. Weight in a distant band can pull a mark far out, and the centre too.", "Densities of states are of both spins, and are converged to about 5%, except beside narrow peaks and in dips. Those at the Fermi level are averaged over about 0.1 eV, so beside a steep edge they take in its tail.", "The rest of the states lies in shells that aren't named, such as most elements' outer s, or in no orbital, as between the atoms. Most metals' empty p shells aren't projected on, so their neighbours' counts and shares take in part of that weight.", "These states are calculated without spin–orbit coupling, which would split Au 5d and Hf 5d."], "structure": {"cell": {"a": 3.429, "c": 6.712}, "sites": [["Hf", "1a", 0, 0, 0], ["Zr", "1a", 0, 0, 0.4883], ["Nb", "1b", 0.5, 0.5, 0.2426], ["Au", "1b", 0.5, 0.5, 0.7484]], "relaxed_in": "r²SCAN", "starting_structure": "a calculated one from the Alexandria database"}, "values": {"filled_shells": {"Hf 5d": {"electrons_per_atom": 3.0, "centre_eV": -1.87, "lower_mark_eV": -5.4, "upper_mark_eV": -0.3}, "Zr 4d": {"electrons_per_atom": 3.1, "centre_eV": -1.69, "lower_mark_eV": -4.9, "upper_mark_eV": -0.3}, "Nb 4d": {"electrons_per_atom": 4.4, "centre_eV": -1.35, "lower_mark_eV": -3.0, "upper_mark_eV": -0.3}, "Au 5d": {"electrons_per_atom": 9.5, "centre_eV": -5.41, "lower_mark_eV": -6.0, "upper_mark_eV": -4.1}}, "states_at_the_fermi_level_per_eV_per_atom": 0.91, "mean_states_per_eV_per_atom_in_ranges_from_the_fermi_level": {"−1.5 to 0 eV": 1.08, "−0.3 to 0 eV": 1.03, "0 to 0.3 eV": 0.87, "0 to 1.5 eV": 0.72}, "shares_at_the_fermi_level_percent": {"Nb 4d": 29, "Zr 4d": 26, "Hf 5d": 24, "Au 5d": 4, "the rest": 16}, "states_at_the_fermi_level_per_eV_per_atom_of_its_element": {"Hf 5d": 0.89, "Zr 4d": 0.94, "Nb 4d": 1.07, "Au 5d": 0.14}}, "ground_state": {"method": "r²SCAN", "program": "our DFT code", "energy_above_hull_meV_per_atom": 54, "magnetic_order": "none"}, "notes_on_the_results": {"notes": ["Within 1.5 eV of the Fermi level the density of states, per eV and atom and averaged over about 0.1 eV, is highest (1.39) at −0.65 eV. It stays above half of that from −1.88 to +1.03 eV, which reaches beyond those 1.5 eV. Within 1.5 eV of the Fermi level it is lowest (0.22) at +1.30 eV."]}, "run_times": {"this_property": ["Our DFT code, r²SCAN single point with density of states (4 atoms, 600 k-points, 3,610-point k-mesh for the density of states): 39 s on 4 vCPUs (AMD EPYC)."]}}